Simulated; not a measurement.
{"formula": "La2Cu5Al12", "space_group": "R-3m", "property": "relaxed structure and formation energy", "method": {"name": "r²SCAN", "program": "dft", "known_error": "On alloys and other crystals with few anions or none in our tests, it missed measured formation enthalpies by 0.05 eV per atom and volumes by 1.5% on average. Its competing phases and elements may have used any of our builds. Put on one zero, their energies agreed within 0.13 meV per atom in nine of ten, but about one magnetic run in fifty ended in another state."}, "notes": ["A learned potential took the relaxation's first steps, and DFT finished it. No distortion of lower symmetry was looked for, except any that an order of spins or orbitals brings, so the crystal may be unstable against one.", "The hull is built from a list of measured and predicted phases of these elements, in the same method. Most of those were relaxed by a learned potential and then loosely by DFT, which in a few left the potential's cell as it was.", "In our tests the cohesive energies of 22 transition metals missed by 0.4 eV per atom on average, and a compound carries its elements' errors in proportion.", "The states at the Fermi level are averaged over about 0.1 eV.", "A label such as Cu1 counts that element's sites, in the structure's order.", "The formation energy is relative to double hcp La, fcc Cu and fcc Al.", "Our list of phases has no other structure of this formula, so none was compared."], "values": {"formation_energy_eV_per_atom": -0.308, "energy_above_hull_meV_per_atom": 77, "cohesive_energy_eV_per_atom": 4.02, "band_gap_eV": 0.0, "states_at_fermi_level_per_eV_per_atom": 0.39, "unenhanced_sommerfeld_coefficient_mJ_per_K2_per_mol_of_atoms": 0.91, "density_g_per_cm3": 4.84, "volume_Å3_per_atom": 16.61, "magnetic_order": "none", "dimensions_of_bonding": 3, "is_polar": false, "nearest_neighbours_Å": {"Cu–Al": 2.58, "Cu–Cu": 2.58, "La–Al": 3.26}, "neighbours": {"La": "15 Al at 3.26 to 3.52 Å, 4 Cu (1 at 3.29 and 3 at 3.53 Å) and 1 La at 4.11 Å", "Cu1": "4 Cu (1 at 2.58 and 3 at 2.78 Å), 9 Al (3 at 2.75 and 6 at 2.90 Å) and 1 La at 3.29 Å", "Cu2": "8 Al (4 at 2.58 and 4 at 2.59 Å), 2 Cu at 2.78 Å and 2 La at 3.53 Å [icosahedron]", "Al1": "4 Cu (2 at 2.59 and 2 at 2.90 Å), 6 Al (2 at 2.60, 2 at 2.73 and 2 at 2.82 Å) and 2 La at 3.26 Å [distorted icosahedron]", "Al2": "3 Cu (2 at 2.58 and 1 at 2.75 Å), 6 Al (2 at 2.73, 2 at 2.74 and 2 at 2.82 Å) and 3 La (1 at 3.31, 1 at 3.34 and 1 at 3.52 Å) [distorted icosahedron]"}, "lowest_mixture_of_other_formulas": [{"formula": "LaCu2Al5", "space_group": "Immm", "share_of_atoms": 0.842, "formation_energy_eV_per_atom": -0.417, "structure_is_from": "Alexandria"}, {"formula": "CuAl2", "space_group": "Fm-3m", "share_of_atoms": 0.158, "formation_energy_eV_per_atom": -0.211, "structure_is_from": "the Materials Project"}], "energy_above_that_mixture_meV_per_atom": 77}, "structure": {"cell": {"a": 9.076, "c": 13.27}, "sites": [["La", "6c", 0, 0, 0.3451], ["Cu", "6c", 0, 0, 0.0972], ["Cu", "9d", 0.5, 0, 0.5], ["Al", "18f", 0.2861, 0, 0], ["Al", "18h", 0.1604, 0.8396, 0.1798]], "relaxed_in": "r²SCAN", "before_relaxation": {"source": "a calculated one from the Alexandria database", "space_group": "R-3m", "cell": {"a": 9.118, "c": 13.432}, "sites": [["La", "6c", 0, 0, 0.3445], ["Cu", "6c", 0, 0, 0.0979], ["Cu", "9d", 0.5, 0, 0.5], ["Al", "18f", 0.2876, 0, 0], ["Al", "18h", 0.1607, 0.8393, 0.1806]]}}, "notes_on_the_results": {"notes": ["No lower state came from starting with parallel spins."]}, "run_times": {"relaxation_and_ground_state": ["The learned potential PET-MAD, first guess at the structure, which DFT may not use (19 atoms): 11 s on 4 vCPUs (AMD EPYC).", "r²SCAN single point, 2 runs (19 atoms): 10 s (108 k-points, light settings) and 25 s (32 k-points, spin-polarised) on 4 vCPUs (Intel Xeon).", "r²SCAN single point, 3 runs (19 atoms): from 6 s to 7 s (both of those: 108 k-points, spin-polarised, light settings) on 16 vCPUs (AMD EPYC), summing to 20 s.", "r²SCAN relaxation (19 atoms, 112 k-points, 5 steps): 12 s on 16 vCPUs (AMD EPYC).", "r²SCAN single point with band energies (19 atoms, 175 k-points, bands at 95 k-points): 22 s on 16 vCPUs (Intel Xeon).", "Together these used 17 vCPU-minutes."]}}